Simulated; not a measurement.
{"formula": "BaCuSi2O6", "space_group": "I4_1/acd", "property": "magnetic ground state among collinear orders", "method": {"name": "r²SCAN", "program": "dft", "known_error": "On insulators without a U in our tests, it told rightly whether a magnet has a net moment or is an antiferromagnet in 124 of 135, missed measured ordered moments by 0.4 μB on average, and gave an order to 9 of 22 that really have none. Its competing phases and elements may have used any of our builds. Put on one zero, their energies agreed within 0.13 meV per atom in nine of ten, but about one magnetic run in fifty ended in another state."}, "notes": ["The moments are spins alone, and a site's is that within a sphere whose radius is about 0.4 of its atom's shortest bond.", "A label such as O1 counts that element's sites, in the structure's order."], "caution": "Some of these results are doubtful; see the notes after them.", "structure": {"origin_choice": 2, "cell": {"a": 9.97, "c": 22.554}, "sites": [["Ba", "16e", 0.2363, 0, 0.25], ["Cu", "16d", 0, 0.25, 0.0659], ["Si", "32g", 0.0014, 0.0258, 0.8746], ["O", "32g", 0.0326, 0.0593, 0.0667], ["O", "32g", 0.0349, 0.058, 0.6847], ["O", "32g", 0.1268, 0.122, 0.3578]], "relaxed_in": "r²SCAN", "starting_structure": "a measured one from the Crystallography Open Database"}, "values": {"magnetic_order": "antiferromagnetic", "kind_of_order_is_decided_in_this_method": true, "net_moment_μB_per_formula_unit": 0.0, "site_moments_μB": {"Cu": [0.67, -0.67], "O1": [0.07, -0.07], "O2": [0.07, -0.07]}, "list_of_orders": [{"order": "the ground state's order (spins opposed in all of the Cu–Cu pairs at 2.67 Å, none at 5.80 Å and none at 7.05 Å)", "energy_meV_per_magnetic_atom": -5.7}, {"order": "spins opposed in all of the Cu–Cu pairs at 2.67 Å, all at 5.80 Å and none at 7.05 Å", "energy_meV_per_magnetic_atom": -5.6}, {"order": "spins opposed in all of the Cu–Cu pairs at 2.67 Å, half at 5.80 Å and half at 7.05 Å", "energy_meV_per_magnetic_atom": -4.7}, {"order": "spins opposed in 3/4 of the Cu–Cu pairs at 2.67 Å, 1/4 at 5.80 Å and 1/4 at 7.05 Å", "energy_meV_per_magnetic_atom": -4.2}, {"order": "parallel spins", "energy_meV_per_magnetic_atom": 0}]}, "ground_state": {"method": "r²SCAN", "program": "dft", "energy_above_hull_meV_per_atom": 0}, "notes_on_the_results": {"notes": ["By their coarse meshes of k-points, the list's energies can be several meV off.", "Spins are opposed in all of the Cu–Cu pairs at 2.67 Å. The spins form (001) layers 2.7 to 3.0 Å apart, two up and two down.", "This is the lowest state found from 26 collinear starts. The list's distances and energies, per Cu, are from rougher runs with fewer k-points, on the structure relaxed from parallel spins. With the full k-points, and relaxed only where that promised a gain, this state lies 5.7 meV per Cu below parallel spins. Relaxing this order promised next to no gain, so its structure is the one to which the parallel start relaxed. In rougher runs, whose k-points may differ, another magnetic order lies only 1.5 meV per Cu above the one that is given, and has a gap in r²SCAN that is about 0.3 eV narrower. The list leaves out further states, from −4.2 up.", "Without a U, the gap in r²SCAN of a compound with moments on an open d shell can be several times too narrow."]}}